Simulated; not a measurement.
{"formula": "SrAgZnF6", "space_group": "C2/c", "property": "magnetic ground state among collinear orders", "method": {"name": "r²SCAN", "program": "dft", "known_error": "On insulators without a U in our tests, it told rightly whether a magnet has a net moment or is an antiferromagnet in 124 of 135, missed measured ordered moments by 0.4 μB on average, and gave an order to 9 of 22 that really have none. Its competing phases and elements may have used one too. Put on one zero, their energies agreed within 0.13 meV per atom in nine of ten, but about one magnetic run in fifty ended in another state."}, "notes": ["The moments are spins alone, and a site's is that within a sphere whose radius is about 0.4 of its atom's shortest bond.", "A label such as F2 counts that element's sites, in the structure's order."], "caution": "Some of these results are doubtful; see the notes after them.", "structure": {"cell": {"a": 5.735, "b": 9.347, "c": 10.311, "beta": 92.04}, "sites": [["Ag", "4e", 0, 0.3284, 0.25], ["Sr", "4a", 0, 0, 0], ["Zn", "4e", 0, 0.6687, 0.25], ["F", "8f", 0.14, 0.1915, 0.8702], ["F", "8f", 0.1446, 0.4977, 0.8572], ["F", "8f", 0.1912, 0.1675, 0.353]], "relaxed_in": "r²SCAN", "starting_structure": "a calculated one from the Alexandria database"}, "values": {"magnetic_order": "antiferromagnetic", "kind_of_order_is_decided_in_this_method": false, "net_moment_μB_per_formula_unit": 0.0, "site_moments_μB": {"Ag": [0.59, -0.59], "F2": [0.1, -0.1], "F3": [0.09, -0.09]}, "list_of_orders_from_another_structure_or_filling": [{"order": "parallel spins", "energy_meV_per_magnetic_atom": 0}, {"order": "spins opposed in none of the Ag–Ag pairs at 5.55 Å and half at 6.06 Å", "energy_meV_per_magnetic_atom": 1.2}, {"order": "the ground state's order (spins opposed in none of the Ag–Ag pairs at 5.55 Å and all at 6.06 Å)", "energy_meV_per_magnetic_atom": 2.4}, {"order": "spins opposed in 2/3 of the Ag–Ag pairs at 5.55 Å and half at 6.06 Å", "energy_meV_per_magnetic_atom": 3.1}]}, "ground_state": {"method": "r²SCAN", "program": "dft", "energy_above_hull_meV_per_atom": 69}, "notes_on_the_results": {"notes": ["By their coarse meshes of k-points, the list's energies can be several meV off.", "The runs in the list of orders had another structure, spin state or filling of the orbitals than the ground state, so their energies don't measure the coupling of its spins.", "The crystal's relaxation began in space group P-31c with 18 atoms in the primitive cell, and didn't keep that symmetry.", "The magnetic order is undecided, since the lowest states are too close to rank with confidence. One of them has a net moment of 1.0 μB per formula unit, and the values are for another. Spins are parallel out to 5.74 Å, and opposed in all of the Ag–Ag pairs at 5.99 Å and in all at 6.07 Å. The spins form alternating (001) layers, 5.2 Å apart.", "This is the lowest state found from nine collinear starts. The list's distances and energies, per Ag, are from rougher runs with fewer k-points, on the structure to which parallel spins first relaxed. With the two compared states relaxed and with the full k-points, this state lies within 0.1 meV per Ag of parallel spins. The gap depends on the order: in r²SCAN and on the same k-points, another state, with a net moment of 1.0 μB per formula unit, has a gap that is 0.06 eV narrower. The list leaves out further states, from +11.9 up.", "Parallel spins gain 246 meV per Ag on leaving the crystal's symmetry, under which the electrons share a degenerate level's orbitals equally. That comes from filling some of those orbitals rather than others, together with the distortion, and mostly from the filling if the atoms hardly move. The comparison of the orders allows for it.", "Without a U, the gap in r²SCAN of a compound with moments on an open d shell can be several times too narrow."]}}